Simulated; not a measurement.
{"formula": "Ti2Ni9In", "space_group": "P4/mmm", "property": "electric field gradients and quadrupole couplings", "method": {"name": "r²SCAN", "program": "our DFT code", "known_error": "In our tests on 74 crystals, none a known magnet or with a U, 83 quadrupole couplings lay typically 10% from the measured ones, but small ones can be far off, and in four salts with nearly degenerate d orbitals Fe's Mössbauer splittings were mostly 1.6 to 3 times too large."}, "notes": ["The gradients are for atoms at rest. Vzz is the tensor's principal value of largest size. A coupling is the size of eQVzz/h, for the isotope's tabulated quadrupole moment Q (Stone, IAEA, INDC(NDS)-0833, 2021). A site's number counts its element's sites in the structure's order.", "Spin–orbit coupling is left out, which can move the gradients at and beside In. In our tests it moved some heavy elements' by next to nothing, and Bi's in Bi₂Se₃ by over half.", "The gradient at Ni1, Ni2, Ni3 and Ni4 is less sure than the known error says. In our repeats of gradients over 0.3 × 10²¹ V/m² that passed our other checks, our DFT code's and VASP's sizes differed by over a quarter at 17 of 48 sites of Ni and 12 of 44 of Ir, against 4% of all others.", "The gradients are those of the magnetic state, whose order, uneven filling of the orbitals or slight distortion can give a site a gradient or an asymmetry that the structure's symmetry forbids. Where it makes a site's atoms differ, the largest is given. An NQR line leaves out the hyperfine field of that order, which would split it."], "caution": "Some of these results are doubtful; see the notes after them.", "values": {"sites": {"Ti": {"Vzz_1e21_V_per_m2": 0.25, "asymmetry": 0.0, "isotope": "49Ti", "quadrupole_coupling_size_MHz": 1.48, "highest_NQR_line_MHz": 0.318}, "Ni1": {"Vzz_1e21_V_per_m2": -1.65, "asymmetry": 0.0, "isotope": "61Ni", "quadrupole_coupling_size_MHz": 6.48, "highest_NQR_line_MHz": 3.24}, "Ni2": {"Vzz_1e21_V_per_m2": -2.86, "asymmetry": 0.03, "isotope": "61Ni", "quadrupole_coupling_size_MHz": 11.2, "highest_NQR_line_MHz": 5.61}, "Ni3": {"Vzz_1e21_V_per_m2": -3.23, "asymmetry": 0.0, "isotope": "61Ni", "quadrupole_coupling_size_MHz": 12.6, "highest_NQR_line_MHz": 6.32}, "Ni4": {"Vzz_1e21_V_per_m2": -3.17, "asymmetry": 0.3, "isotope": "61Ni", "quadrupole_coupling_size_MHz": 12.4, "highest_NQR_line_MHz": 6.3}, "In": {"Vzz_1e21_V_per_m2": 1.36, "asymmetry": 0.0, "Vzz_axis": "along c", "isotope": "115In", "quadrupole_coupling_size_MHz": 25.3, "highest_NQR_line_MHz": 4.22}}}, "structure": {"cell": {"a": 3.614, "c": 10.822}, "sites": [["Ti", "2g", 0, 0, 0.3351], ["Ni", "1c", 0.5, 0.5, 0], ["Ni", "2e", 0, 0.5, 0.5], ["Ni", "2h", 0.5, 0.5, 0.3375], ["Ni", "4i", 0, 0.5, 0.1772], ["In", "1a", 0, 0, 0]], "relaxed_in": "r²SCAN", "starting_structure": "a calculated one from the Alexandria database"}, "ground_state": {"method": "r²SCAN", "program": "our DFT code", "energy_above_hull_meV_per_atom": 18, "magnetic_order": "ferromagnetic", "kind_of_order_is_decided_in_this_method": false}, "notes_on_the_results": {"notes": ["By Löwdin's projections, In's p orbital along the axis of Vzz holds 0.91 electrons, and the two across it 0.85 each on average. These counts move charge from anions to cations, so they compare only between sites with like neighbours, and to about 0.03 electron. In our tests an imbalance of under 0.2 electron followed the gradient poorly.", "At Ti, Ni1, Ni2, Ni3 and Ni4, a coarser mesh of k-points may change the gradient by up to a quarter, or by 0.04 × 10²¹ V/m² where it is small.", "The remaining notes are on the crystal's structure and ground state.", "The magnetic order is undecided, since no order with opposed spins was tried. DFT often gives a metal weak moments that the real one lacks, so this one's may not be real."]}, "run_times": {"this_property": ["Our DFT code, r²SCAN single point with electric field gradients, 2 runs (12 atoms, spin-polarised): 46 s (588 k-points) and 2.9 min (1,296 k-points) on 16 vCPUs (Intel Xeon).", "Our DFT code, r²SCAN single point (12 atoms, 588 k-points, spin-polarised): 72 s on 16 vCPUs (Intel Xeon).", "Together these used 77 vCPU-minutes."]}}